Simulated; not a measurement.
{"step": "the O vacancy + H₂ → 2 H on its cations", "site": "a vacancy of O", "place": "3.3 Å into the amorphous InGaZnO₄ from interface 1, amorphous InGaZnO₄ under amorphous SiO₂", "stack": "amorphous SiO₂ on amorphous InGaZnO₄", "series": ["the reactions of one O vacancy (at O178, a vacancy of O) in a stack of amorphous SiO₂ on amorphous InGaZnO₄, by the reagent", "the step the O vacancy + H₂ → 2 H on its cations, at the O vacancy of amorphous InGaZnO₄ in a stack of amorphous SiO₂ on amorphous InGaZnO₄, by its depth at interface 1, amorphous InGaZnO₄ under amorphous SiO₂"], "model": "The clean cell has 245 atoms and is 11.0 × 11.0 Å in the plane. It repeats 14 Å of amorphous InGaZnO₄ and 12 Å of amorphous SiO₂, with no vacuum. The periodic stack has 14 Å of amorphous InGaZnO₄ and 12 Å of amorphous SiO₂, with two abrupt interfaces and no hydrogen. Both glasses were melted and quenched together, with walls to keep their cations from mixing, on the learned potential NEP89, and then annealed on the learned potential PET-MAD, while a restraint kept the layers from polarising along the normal. This one was chosen from 8 that r²SCAN relaxed, by their energies, gaps, built-in fields and odd coordinations. r²SCAN aged it by keeping whichever of 644 local disturbances lowered it, and relaxed its atoms and its period at a fixed area. The disorder of so small a cell leaves a built-in field of about 0.6 V/nm in the amorphous SiO₂, in r²SCAN. It is one model of many possible local structures.", "method": "Plane-wave PAW DFT in our DFT code, with waves that fade out about a cutoff of 510 eV and end at 561, the one k-point (¼, ¼, ¼) and 0.01 eV of Gaussian smearing. A model of springs sketched routes for this step, with its possible partners and the sides from which they meet. A learned potential followed those, and proposed 3 routes. The meta-GGA r²SCAN took a single point at each one's top, and relaxed the ends of each, with all atoms free in a fixed lattice. It ran a climbing-image nudged elastic band of five inner images on 3 of them, and the one with about the lowest top is given, with a preference for the named bonds and for low ends. That path dipped under an end, so it was run again from the dip. The screened hybrid HSE06 then relaxed that route's ends and band again. The values in the double range-separated hybrid HISS are single points on HSE06's structures. The values in r²SCAN+rVV10 and the GGA RPBE are single points on r²SCAN's structures. The periodic images of each stage's fitted dipole are removed by this study's own model of layered dielectrics. Every functional's start, top and end were solved with a search for lower electronic states. This is one step at one site of one model, and another mechanism can be lower. The energies have no vibrations, tunnelling or temperature.", "known_errors": "Against 10 measured activation energies of H₂'s reaction with dangling bonds and of the H's loss, with zero-point terms, HSE06 was 0.35 eV off on average (16% of their size). That missed our marks, but beat predicting no change between like cases. The others' mean misses were: HISS 0.36 eV (17%), r²SCAN 0.39 eV (18%). At the Si and Ge of a channel, its barriers counted from H₂ in the gas were on average 0.33 eV too low (21%), and its energies to free an H atom 0.48 eV too high (18%). Some of the measured barriers count from H₂ dissolved in the oxide, which could move that first error by 0.1 eV (6%) either way. Those are all in Si, SiGe, SiC or SiO₂, and no other material's, passivant's or step's energy was checked. In 162 cases drawn at random, a wider search from another seed found a top over 0.1 eV lower in r²SCAN for 11, by up to 1.05 eV (65% of its barrier). In 124 cases, VASP's r²SCAN barrier on the same structures differed by 0.01 eV on average (0.9%). A site alone was relaxed once from the clean stack's structure, with no search for lower forms. ", "notes": ["In HSE06 and r²SCAN the program warned that an end may lie above its minimum, which would make the barrier from it too low.", "In HSE06 and r²SCAN an atom over 5 Å away moves by over 0.4 Å between the ends, so the energies may include a change in the stack itself.", "In HSE06 the path dips at least 0.07 eV under its start on that side of the top, so the barrier from that dip is higher.", "The two paths differ in whether Zn45–O140 and In37–O214 change, so some of the functionals' spread may come from that."], "conventions": "The reaction energy is the end's less the start's. Each is this route's own local minimum, with the reactants or the products side by side, and their lowest form can lie well under it. Atoms keep their numbers in the clean stack, but for added ones and the site's own H, which follow those, and z runs across the layers. Each near atom is given in one periodic image, so a bond may cross the cell's edge. An IAO charge is an atom's charge in our DFT code's intrinsic atomic orbitals.", "bonds_in_HSE06": {"broken": ["Ga9–O231", "In24–Zn41", "In28–O223", "In37–O188", "Zn49–O79", "Zn54–O61", "H246–H247"], "formed": ["Ga11–H246", "Ga13–O74", "In24–H247", "In26–O79", "In28–O212", "In37–O61", "Zn41–H247", "Zn45–O140", "Zn49–H246", "Zn52–O188", "Zn54–O108"]}, "barrier_eV": {"HSE06": 0.72, "HISS": 0.74, "RPBE": 0.83}, "reverse_barrier_eV": {"HSE06": 1.31, "HISS": 1.38, "RPBE": 1.39}, "reaction_energy_eV": {"HSE06": -0.59, "HISS": -0.64, "RPBE": -0.56}, "agreement_of_the_functionals": {"spread_of_the_barrier": "0.19 eV, or 26% of HSE06's barrier", "all_give_the_reaction_energy_one_sign": true}, "paths": {"HSE06": {"distance_along_it_angstrom": [0.0, 1.17, 2.07, 3.28, 4.71, 6.04, 7.46], "uncorrected_energy_eV": [0.0, -0.07, 0.06, 0.72, -0.53, -0.55, -0.6], "lengths_angstrom": {"Ga9–O231": [2.06, 2.05, 2.09, 2.17, 2.29, 3.17, 3.48], "Ga11–H246": [2.56, 2.56, 2.43, 2.22, 1.76, 1.74, 1.7], "Ga13–O74": [2.65, 2.68, 2.63, 2.58, 2.53, 2.28, 2.19], "In24–Zn41": [2.69, 2.67, 2.66, 2.8, 3.32, 3.27, 3.29], "In24–H247": [3.16, 3.17, 2.84, 2.19, 1.79, 1.8, 1.79], "In26–O79": [2.92, 3.01, 2.8, 2.67, 2.51, 2.33, 2.3], "In28–O212": [3.05, 2.23, 2.25, 2.26, 2.27, 2.24, 2.22], "In28–O223": [2.24, 3.1, 3.08, 3.06, 3.01, 3.12, 3.14], "In37–O61": [3.76, 3.63, 3.63, 3.59, 3.51, 3.33, 2.44], "In37–O188": [2.16, 2.26, 2.21, 2.2, 2.22, 2.47, 2.93], "Zn41–H246": [3.08, 3.07, 2.96, 2.55, 2.44, 2.31, 2.79], "Zn41–H247": [2.82, 2.74, 2.32, 1.81, 1.68, 1.7, 1.69], "Zn45–O140": [2.55, 2.5, 2.51, 2.55, 2.51, 2.33, 2.24], "Zn49–O79": [2.1, 2.1, 2.19, 2.86, 3.08, 3.1, 3.04], "Zn49–H246": [2.15, 2.14, 2.09, 1.7, 1.63, 1.64, 1.63], "Zn52–O188": [2.93, 2.68, 2.75, 2.73, 2.7, 2.21, 2.08], "Zn54–O61": [2.16, 2.15, 2.15, 2.11, 2.09, 2.15, 3.2], "Zn54–O108": [3.02, 3.03, 2.99, 3.02, 3.06, 2.93, 2.2], "H246–H247": [0.75, 0.75, 0.76, 1.02, 2.13, 2.18, 2.26]}}}, "rates": {"about": "Estimates as (kT/h) exp(−barrier/kT), with any zero-point term above, and with no entropy or tunnelling. They are for atoms that already lie as at that end, so the supply of a reactant isn't in them. A barrier under 0.15 eV has none, nor has a path with no top between its ends, or an end that is held or that lies over a dip. The isotope ratio is from the harmonic partition functions of the modes above. An error of 0.1 eV is a factor of 18 at 125 °C, and of 6 at 400 °C.", "forward at 125 °C": {"log10_per_second": {"HSE06": 5.4, "HISS": 5.1, "RPBE": 4.0}, "spread_in_decades": 2.4, "rate_over_that_with_D_for_every_moving_H": 4.0}, "forward at 400 °C": {"log10_per_second": {"HSE06": 8.7, "HISS": 8.5, "RPBE": 7.9}, "spread_in_decades": 1.4, "rate_over_that_with_D_for_every_moving_H": 2.6}, "reverse at 125 °C": {"log10_per_second": {"HSE06": -2.7, "HISS": -3.6, "RPBE": -3.7}, "spread_in_decades": 1.9, "rate_over_that_with_D_for_every_moving_H": 2.3}, "reverse at 400 °C": {"log10_per_second": {"HSE06": 3.9, "HISS": 3.4, "RPBE": 3.3}, "spread_in_decades": 1.1, "rate_over_that_with_D_for_every_moving_H": 1.8}}, "electrons_in_HSE06": {"gap of amorphous InGaZnO₄, eV": 2.62, "start": {"iao_charges": {"H246": -0.01, "H247": 0.01, "Ga11": 1.02, "Zn41": 1.32, "Zn49": 1.54, "In24": 0.6}, "localised orbitals over the valence edge of amorphous InGaZnO₄": [{"eV": 1.89, "spin": "both", "filling": 1.0, "largest_shares": {"Zn41": 0.23, "In24": 0.2, "O85": 0.07, "O205": 0.07}}]}, "top": {"iao_charges": {"H246": -0.33, "H247": -0.07, "Ga11": 1.06, "Zn41": 1.42, "Zn49": 1.48, "In24": 0.74}, "localised orbitals over the valence edge of amorphous InGaZnO₄": [{"eV": 1.98, "spin": "both", "filling": 1.0, "largest_shares": {"H246": 0.17, "H247": 0.14, "In24": 0.13, "Zn41": 0.11}}]}, "end": {"iao_charges": {"H246": -0.38, "H247": -0.35, "Ga11": 0.96, "Zn41": 1.49, "Zn49": 1.5, "In24": 1.06}}}, "ends_in_HSE06": {"start": [{"atom": "H246", "bonds_angstrom": {"H247": 0.754}}, {"atom": "H247", "bonds_angstrom": {"H246": 0.754}}, {"atom": "Ga11", "bonds_angstrom": {"O61": 1.82, "O65": 1.865, "O205": 1.928, "O176": 1.964}, "bond_angles_degrees": [86.4, 91.0, 102.3, 110.2, 123.5, 146.5]}, {"atom": "Zn41", "bonds_angstrom": {"O226": 2.025, "O85": 2.044, "O223": 2.072, "In24": 2.689}, "bond_angles_degrees": [81.5, 89.2, 103.2, 112.3, 119.2, 143.4]}, {"atom": "Zn49", "bonds_angstrom": {"O203": 1.898, "O226": 1.956, "O202": 1.98, "O79": 2.101}, "bond_angles_degrees": [87.2, 89.6, 100.8, 104.3, 108.5, 156.2]}, {"atom": "In24", "bonds_angstrom": {"O205": 2.2, "O108": 2.204, "O208": 2.25, "O209": 2.304, "O114": 2.305, "Zn41": 2.689}}], "end": [{"atom": "H246", "bonds_angstrom": {"Zn49": 1.63, "Ga11": 1.702}, "bond_angles_degrees": [155.5]}, {"atom": "H247", "bonds_angstrom": {"Zn41": 1.689, "In24": 1.792}, "bond_angles_degrees": [141.6]}, {"atom": "Ga11", "bonds_angstrom": {"H246": 1.702, "O61": 1.829, "O65": 1.928, "O205": 1.977, "O176": 2.035}}, {"atom": "Zn41", "bonds_angstrom": {"H247": 1.689, "O223": 1.877, "O226": 1.938, "O85": 1.958}, "bond_angles_degrees": [84.9, 90.1, 97.8, 120.3, 123.0, 141.0]}, {"atom": "Zn49", "bonds_angstrom": {"H246": 1.63, "O203": 1.899, "O226": 1.972, "O202": 2.018}, "bond_angles_degrees": [83.8, 102.5, 104.5, 107.2, 121.0, 138.9]}, {"atom": "In24", "bonds_angstrom": {"H247": 1.792, "O114": 2.119, "O209": 2.169, "O208": 2.187, "O205": 2.23, "O108": 2.265}}]}, "near_atoms_in_HSE06_angstrom": {"start": {"H247": [0.96, -0.69, -0.8], "H246": [1.55, -0.53, -0.36], "Zn41": [-1.22, -0.64, 0.98], "In24": [-1.39, 1.43, -0.74], "O205": [0.67, 2.19, -0.61], "O226": [-0.52, -2.32, 0.1], "Ga11": [1.25, 1.54, 1.11], "Zn49": [1.41, -2.63, 0.07], "O176": [0.86, 0.38, 2.64], "O100": [0.23, -1.49, -2.54], "Zn54": [2.09, 1.27, -1.77], "O61": [2.76, 0.97, 0.26], "O108": [-0.74, 1.0, -2.8], "Ga20": [-1.21, -2.27, -1.73], "O223": [-1.24, -1.14, 2.99], "O85": [-3.24, -0.33, 1.07], "Si147": [-0.58, 0.26, 3.54], "O209": [-2.31, 2.71, 0.94], "O208": [-3.46, 0.97, -1.49], "O224": [2.97, -0.39, -2.55], "O203": [3.22, -2.29, -0.38], "O65": [1.07, 3.25, 1.85], "O202": [2.03, -2.92, 1.93], "Ga19": [-3.89, -0.57, -0.65], "Ga13": [1.98, -1.69, -3.48], "O114": [-1.98, 3.29, -1.96], "In26": [-0.92, -4.25, 0.71], "Ga17": [-1.81, 2.21, -3.63], "Zn53": [-4.06, -1.53, 2.32], "O79": [1.61, -4.58, -0.71], "Zn50": [-2.82, 4.14, -0.34], "Ga9": [3.57, -4.17, -1.08], "O74": [0.43, -3.65, -4.38], "In28": [-1.8, -3.19, 3.69], "O140": [-1.11, 3.69, -4.49], "Zn45": [1.41, 3.99, -4.25], "In37": [4.69, 4.16, 0.74], "O188": [4.19, -4.74, 0.6], "O212": [-2.32, 4.81, 3.52], "O231": [4.24, 5.45, -2.45], "Zn52": [4.2, -5.12, 3.5]}, "top, those over 0.1 Å from the start": {"H247": [0.0, 0.0, 0.0], "H246": [0.98, -0.29, 0.01], "Zn41": [-1.33, -0.69, 1.0], "Ga11": [1.38, 1.59, 1.12], "Zn49": [1.4, -1.93, 0.15], "O176": [0.9, 0.49, 2.63], "O61": [2.87, 1.08, 0.21], "O223": [-1.25, -0.98, 2.92], "Si147": [-0.57, 0.36, 3.5], "O202": [2.0, -2.82, 1.9], "In26": [-0.73, -4.24, 0.61], "Zn53": [-3.88, -1.58, 2.36], "Ga9": [3.46, -4.14, -1.01], "In28": [-1.96, -3.86, 3.69], "O212": [-2.32, 4.92, 3.58], "Zn52": [4.22, -5.09, 3.34]}, "end, those over 0.1 Å from the start": {"H247": [-0.94, 0.15, -0.12], "H246": [1.25, -0.07, 0.38], "Zn41": [-1.29, -0.87, 1.18], "In24": [-1.48, 1.68, -0.88], "Ga11": [1.46, 1.49, 1.04], "Zn49": [1.37, -1.69, 0.34], "O176": [0.96, 0.56, 2.78], "O100": [0.18, -1.35, -2.48], "Zn54": [1.56, 1.16, -2.26], "O61": [3.18, 1.69, 0.45], "O108": [-0.55, 1.17, -2.89], "O223": [-1.16, -0.96, 3.05], "Si147": [-0.5, 0.42, 3.59], "O208": [-3.42, 0.88, -1.49], "O224": [2.84, -0.45, -2.59], "O203": [3.1, -2.11, -0.33], "O65": [1.1, 3.25, 1.73], "O202": [1.99, -2.73, 1.96], "Ga13": [1.85, -1.84, -3.51], "O114": [-2.11, 3.3, -2.09], "In26": [-0.62, -4.26, 0.59], "Ga17": [-1.8, 2.24, -3.79], "Zn53": [-3.88, -1.62, 2.38], "O79": [1.37, -4.62, -0.51], "Zn50": [-2.82, 4.27, -0.28], "Ga9": [3.2, -3.98, -0.75], "O74": [0.54, -3.4, -4.3], "In28": [-1.97, -3.94, 3.64], "O140": [-1.01, 3.73, -4.55], "Zn45": [1.21, 4.01, -4.34], "In37": [4.68, 3.62, 0.42], "O188": [4.1, -4.53, 0.78], "O231": [4.53, 5.01, -3.26], "Zn52": [4.21, -5.11, 2.77]}}, "run_times": ["r²SCAN relaxation in our DFT code (245 atoms): 102 s on 16 vCPUs (AMD EPYC).", "r²SCAN single point with a search for lower states in our DFT code, 5 runs (244 to 246 atoms): 124 to 248 s each on 16 vCPUs (AMD EPYC).", "sketches of the reaction's routes from a model of springs: 6 s on 2 vCPUs (AMD EPYC).", "searches for saddles and their ends with a learned potential, and not DFT (246 atoms): 53 s on one shared H100.", "r²SCAN single point in our DFT code, 3 runs (246 atoms): 59 to 74 s each on 16 vCPUs (AMD EPYC, Intel Xeon).", "r²SCAN relaxation of a reaction's end in our DFT code, 9 runs (244 to 246 atoms): 111 to 376 s each on 16 vCPUs (AMD EPYC).", "r²SCAN elastic band in our DFT code, 4 runs (246 atoms): 999 to 2,353 s each on 16 vCPUs (AMD EPYC, Intel Xeon).", "HSE06 relaxation in our DFT code (245 atoms): 22 s on one H200.", "HSE06 single point with a search for lower states in our DFT code, 3 runs (245 to 246 atoms): 38 to 40 s each on one H200.", "HSE06 relaxation of a reaction's end in our DFT code, 2 runs (244 to 246 atoms): 17 to 29 s each on one H200.", "HSE06 relaxation of a reaction's end in our DFT code (246 atoms): 17 s on one H100.", "HSE06 elastic band in our DFT code (246 atoms): 122 s on one H100.", "HSE06 single point with a search for lower states in our DFT code, 2 runs (244 to 246 atoms): 36 to 39 s each on one H100.", "HISS single point with a search for lower states in our DFT code, 2 runs (245 to 246 atoms): 59 to 61 s each on one H200.", "HISS single point with a search for lower states in our DFT code, 3 runs (244 to 246 atoms): 56 to 63 s each on one H100.", "RPBE single point with a search for lower states in our DFT code, 5 runs (244 to 246 atoms): 87 to 120 s each on 16 vCPUs (AMD EPYC).", "r²SCAN+rVV10 single point with a search for lower states in our DFT code, 5 runs (244 to 246 atoms): 108 to 174 s each on 16 vCPUs (AMD EPYC).", "r²SCAN displacements of hydrogen in our DFT code, 3 runs (246 atoms): 296 to 421 s each on 16 vCPUs (AMD EPYC)."]}